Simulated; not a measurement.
{"material": "amorphous Mg₃₉Al₃₅Si₂₆ oxide", "nominal_atomic_percent": {"Al": 14.37, "Mg": 16.02, "O": 58.93, "Si": 10.68}, "how_its_cells_were_made": "The learned potential PET-MAD-S 1.6 cooled 6 melts of about 98 atoms (starting temperature 3500 to 4200 K) at 77 to 92 K/ps, with its pressure corrected to DFT's, to 45% of their starting temperature, and then to 300 K in a few ps. VASP, in r²SCAN+rVV10 without spin, then relaxed each glass's atoms and volume at 0 K. Springs kept the hot anions from pairing. So fast a quench leaves more disorder than a real glass has, and the composition may really crystallise or unmix.", "cell": "Number 1 of 6. One cell's values scatter about the glass's.", "atoms_in_the_cell": {"Al": 14, "Mg": 16, "O": 59, "Si": 11}, "structure": {"method": "A learned potential's quench, last relaxed in r²SCAN+rVV10 by our DFT code.", "cubic_cell_side_angstrom": 10.397, "positions_angstrom": {"Al": [[8.42, 2.81, 6.28], [6.82, 9.57, 8.47], [2.73, 7.72, 0.52], [2.7, 2.32, 5.58], [2.82, 2.93, 2.51], [4.87, 2.67, 10.09], [0.65, 4.57, 6.38], [4.92, 7.33, 8.72], [9.76, 4.22, 9.13], [7.1, 4.73, 0.65], [4.16, 10.16, 9.41], [2.22, 3.47, 9.81], [1.84, 6.26, 8.79], [0.86, 5.33, 1.26]], "Mg": [[3.92, 4.28, 7.34], [7.01, 5.29, 5.48], [5.99, 0.44, 1.56], [3.72, 8.29, 3.38], [3.23, 9.01, 6.51], [0.14, 1.8, 4.47], [5.62, 2.87, 4.19], [4.26, 5.24, 1.81], [8.95, 4.21, 3.65], [6.51, 7.42, 2.69], [7.7, 2.21, 9.04], [8.99, 9.79, 2.55], [9.31, 9.11, 7.92], [9.76, 0.65, 10.0], [8.11, 7.66, 5.62], [2.61, 5.11, 4.28]], "O": [[8.55, 6.22, 4.18], [8.18, 9.24, 4.35], [6.12, 5.84, 1.55], [8.0, 0.23, 9.19], [3.36, 7.2, 9.39], [2.19, 9.44, 2.75], [0.22, 7.81, 3.24], [9.1, 2.45, 0.12], [0.93, 5.99, 5.32], [5.42, 8.86, 9.42], [6.84, 2.36, 7.2], [0.27, 10.16, 1.07], [8.85, 1.17, 5.69], [4.71, 7.69, 6.97], [4.91, 0.97, 0.05], [7.4, 3.54, 4.9], [5.0, 1.31, 3.08], [9.75, 2.55, 2.83], [7.72, 3.7, 1.98], [1.63, 1.24, 6.45], [2.83, 9.54, 0.34], [7.89, 6.05, 7.02], [0.67, 4.12, 10.38], [0.05, 10.39, 3.82], [3.57, 7.1, 1.87], [4.5, 2.68, 8.35], [4.05, 9.7, 4.86], [7.91, 7.95, 8.83], [1.77, 1.98, 9.04], [5.4, 0.29, 7.84], [4.17, 3.94, 3.35], [1.28, 6.7, 0.16], [1.88, 7.4, 7.39], [8.32, 7.91, 2.07], [9.94, 3.58, 5.47], [9.77, 5.59, 2.1], [4.46, 2.18, 5.9], [1.64, 8.63, 5.21], [3.61, 3.51, 0.6], [5.11, 5.2, 6.15], [9.85, 7.97, 6.45], [5.56, 9.25, 2.84], [2.29, 1.52, 1.52], [2.92, 10.17, 8.12], [2.06, 2.32, 4.01], [0.29, 10.35, 8.4], [6.38, 0.57, 5.01], [2.35, 3.98, 6.12], [3.59, 6.81, 4.69], [6.21, 7.09, 4.79], [8.37, 5.32, 9.7], [2.8, 4.77, 8.79], [9.09, 3.13, 7.95], [7.59, 9.43, 6.8], [6.05, 6.06, 8.95], [7.87, 0.91, 1.86], [1.99, 4.63, 2.38], [6.44, 3.36, 10.14], [0.37, 5.26, 8.01]], "Si": [[0.97, 9.13, 3.81], [5.34, 1.79, 7.24], [0.89, 7.41, 6.11], [9.28, 6.92, 2.89], [7.6, 6.37, 8.58], [4.87, 6.72, 5.65], [7.82, 10.35, 5.44], [1.84, 0.01, 1.39], [5.21, 10.4, 4.02], [8.63, 2.37, 1.69], [1.61, 0.76, 8.0]]}}, "density": {"method": "The volume that VASP's r²SCAN+rVV10 gave after the learned potential's quench.", "known_error": "It was 4% from the measured density (root mean square) in 45 oxide glasses and dense films.", "g_per_cm3": 2.98}, "thermal_conductivity": {"method": "Calculated by the harmonic theory of Allen and Feldman, in r²SCAN+rVV10 without spin, by our plane-wave PAW DFT code. That relaxed the cell's atoms again at its volume, to 0.003 eV/Å, and found its force constants by perturbation theory, at 500 eV and Γ. They were interpolated to 4×4×4 wavevectors, with the long-ranged forces of the Born charges. A mode's diffusivity sums its couplings to the others by the heat flux, and we gave that sum's delta function a Gaussian's standard deviation of 1.4 meV, which is four spacings of the lower half of the modes. The modes have Bose–Einstein statistics, and the structure is frozen at every temperature. Anharmonicity, the long free paths of sound waves, any electrons' heat and a film's interfaces are left out.", "known_error": "It usually reads low, and it failed its check on films. For about 55 bulk oxide glasses at room temperature, it gave a median 0.8 of the measured value, and 0.65 to 1.1 for eight in ten. About a quarter of those were measured as diffusivities, which we multiplied by our own heat capacities. For 19 oxide and nitride films the median was 0.8 too, but that range was 0.5 to 1.6, and it predicted the changes between one laboratory's films no better than assuming none. In–Zn and In–Ga–Zn oxides read 0.45 to 0.75, and no oxide of Hf or Zr could be checked. Other temperatures are nearly unchecked, and the cold values can be much lower still, as Si₃N₄'s was at 100 K.", "at_300_k_w_per_m_k": 1.33, "along_x_y_and_z_at_300_k_w_per_m_k": [1.35, 1.35, 1.29], "by_temperature_w_per_m_k": {"100 K": 0.575, "150 K": 0.871, "200 K": 1.08, "250 K": 1.23, "300 K": 1.33, "400 K": 1.46, "500 K": 1.54, "600 K": 1.59}}, "dielectric_response": {"method": "Perturbation theory in r²SCAN+rVV10 by our DFT code, on a shifted 2×2×2 mesh, with the ions' part from the harmonic modes at Γ. One soft mode can dominate that part in a cell.", "known_error": "These weren't themselves checked against measurements. In 356 oxide cells both constants were a median 2% above those of a method in VASP, whose static constant erred by about 25% against measured oxides. That one was 1.6 to 1.8 times too high for five of nine films with much La or Zr, and only 0.4 to 0.6 of the four highest measured constants, those of Nb₂O₅, SrTa₂O₆, LaLuO₃ and a bismuth borate.", "electronic_dielectric_constant": 2.7, "static_dielectric_constant": 7.61, "mean_born_charges_e": {"Al": 2.73, "Mg": 2.03, "O": -1.76, "Si": 3.04}}, "run_times": ["r²SCAN+rVV10 relaxation, perturbation theory with a field and Allen–Feldman sums in our DFT code (100 atoms): 475 s on 16 vCPUs (AMD EPYC)."]}